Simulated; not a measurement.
{"formula": "Ag4ZrS4", "space_group": "I-42m", "property": "piezoelectric response", "method": {"name": "r²SCAN, from the Berry phases and stresses of strained cells, the Born charges and the vibrations at Γ, at 0 K", "program": "dft", "known_error": "In our tests of r²SCAN on three crystals like wurtzite, d₃₃ was 2 to 20% from the measured one, and a soft crystal's coefficients, or those whose electrons' and atoms' parts largely cancel, can be much further off."}, "notes": ["The coefficients are the independent ones of one domain, in Voigt's notation, with x along a and y in the plane of a and b. e is for a held strain, and d for a free crystal. Both change sign in the inverted crystal.", "The remaining notes are on the crystal's structure and ground state.", "r²SCAN puts Cu's and Ag's filled d levels too high, so such a compound's gap is typically 0.6 to 1.1 eV too narrow, and can close."], "caution": "Some of these results are doubtful; see the notes after them.", "structure": {"cell": {"a": 6.127, "c": 11.105}, "sites": [["Ag", "4c", 0, 0.5, 0], ["Ag", "4e", 0, 0, 0.2829], ["Zr", "2a", 0, 0, 0], ["S", "8i", 0.2294, 0.2294, 0.1262]], "relaxed_in": "r²SCAN", "starting_structure": "a calculated one from the Alexandria database"}, "values": {"largest_longitudinal_e_C_per_m2": 0.27, "largest_longitudinal_d_pC_per_N": null, "largest_shear_d_pC_per_N": null, "size_of_hydrostatic_d_pC_per_N": 0.0, "largest_longitudinal_g_mV_m_per_N": null, "largest_thickness_coupling_k2_percent": null, "largest_shear_thickness_coupling_k2_percent": null, "largest_clamped_film_e31f_C_per_m2": 0.43, "largest_harvesting_figure_GPa": null, "e_C_per_m2": {"e14": -0.34, "e36": 0.0}, "d_pC_per_N": null, "elastic_constants_GPa": {"C11": 88.6, "C12": 43.1, "C13": 38.6, "C33": 44.8, "C44": 9.5, "C66": 29.1}}, "ground_state": {"method": "r²SCAN", "program": "dft", "energy_above_hull_meV_per_atom": 51, "magnetic_order": "none"}, "notes_on_the_results": {"notes": ["Strain coefficients, for a free crystal, as calculated but too unsure to count: d₁₄ = −35.9 and d₃₆ = −0.1 pC/N.", "The longitudinal e is largest in size along (x, y, z) = (0.58, 0.58, 0.58), at −0.27 C/m². Of that, +0.05 comes from the electrons with the atoms held, and −0.32 from the atoms' shifts.", "The coupling k² of a plate's longitudinal thickness vibration is too unsure to count as a result, since a strain or a vibration is so soft that a small error in its stiffness would change it by more than a quarter. A shear thickness vibration's k² is too unsure to count as a result, since a small error in the forces would change it by more than a quarter.", "In a film that its substrate holds in the plane, the transverse coefficient e₃₁,f, which is the charge on its faces for a stretch in the plane, is up to 0.43 C/m² in size, with the film's normal along (x, y, z) = (0.37, 0.76, 0.53). With that normal, e₃₁,f is +0.43 C/m² for a stretch along (x, y, z) = (−0.70, −0.14, 0.70), against +0.05 for one across that. Of the +0.43, −0.03 comes from the electrons with the atoms held, and +0.46 from the atoms' shifts. Its square over the permittivity is too unsure to count as a result, since a small error in the forces would change that by more than a quarter.", "The strain coefficients d are too unsure to count one by one, since together they would change by more than a quarter with C₁₁, C₂₂, … C₆₆ each 1 GPa stiffer and the vibrations stiffer by their likely error. Most of that change comes from the vibrations, the lowest of which is at 19 cm⁻¹. So stiffened, the largest longitudinal d would be 9.4 pC/N, a plate's largest voltage coefficient g would be 116 mV m/N and the largest shear coefficient would be 24.3 pC/N. The crystal isn't polar, so an equal pressure on all sides gives no polarisation.", "Those oversensitive figures came out as follows: the longitudinal k² 1.1%, the shear k² 13.1%, e₃₁,f²/ε 2.3 GPa, the largest longitudinal d 13.9 pC/N, a plate's largest g 160.4 mV m/N and the largest shear coefficient 35.9 pC/N.", "The lowest vibration at Γ, at 19 cm⁻¹, is too near zero to tell whether the crystal would distort."]}, "run_times": {"this_property": ["r²SCAN DFPT Γ-point phonons, permittivity and Born charges with their ground state (9 atoms, 75 k-points, further k-points of its own for the field's response): 36 s on 16 vCPUs (Intel Xeon).", "r²SCAN DFPT Γ-point phonons with their ground state (9 atoms, 288 k-points): 97 s on 16 vCPUs (Intel Xeon).", "r²SCAN single point with Berry-phase polarisation, 5 runs (9 atoms, 4×4×4 k-mesh): 20 to 55 s each on 4 vCPUs (Intel Xeon), summing to 3.5 min.", "Together these used 50 vCPU-minutes."]}}